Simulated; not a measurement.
{"formula": "Na3Sn2ClF6", "space_group": "R-3c", "property": "cell", "units": {"volume": "Å³ per atom", "a": "Å", "c": "Å"}, "notes": ["A calculated cell leaves out zero-point and thermal expansion, unless its method names them.", "The starting structure is a calculated one from the Materials Cloud three-dimensional crystals database, as copied in the data set Massive Atomic Diversity, with 24 atoms in the primitive cell.", "A method without structure_from relaxed the crystal itself. Its time sums all of its runs on this crystal, with any search of magnetic orders. A method with structure_from starts from that ground state, whose runs its time leaves out, and so does one with relaxed_again_from, which then relaxes the crystal by its own method. Runs on elements and free atoms, which many crystals share, are mostly left out too. Machines differ, so like runs' times can differ severalfold. K-points are counted before symmetry."], "calculated": {"the local density approximation": [{"method": "LDA", "program": "our DFT code", "values": {"volume": 15.44, "a": 5.551, "c": 41.652}, "vCPU_hours": 0.13, "longest_run": "Our DFT code, LDA relaxation (24 atoms, 32 k-points, 6 steps): 13 s on 4 vCPUs (AMD EPYC)"}], "GGAs": [{"method": "AM05", "program": "VASP 6.6.1", "values": {"volume": 17.98, "a": 5.818, "c": 44.154}}, {"method": "BLYP", "program": "our DFT code", "values": {"volume": 19.54, "a": 5.888, "c": 46.869}, "vCPU_hours": 0.18, "longest_run": "Our DFT code, BLYP relaxation (24 atoms, 32 k-points, 8 steps): 18 s on 4 vCPUs (AMD EPYC)"}, {"method": "PBE", "program": "VASP 6.6.1", "values": {"volume": 18.5, "a": 5.853, "c": 44.887}}, {"method": "PBE", "program": "our DFT code", "values": {"volume": 18.41, "a": 5.847, "c": 44.775}, "vCPU_hours": 0.17, "longest_run": "Our DFT code, PBE relaxation (24 atoms, 32 k-points, 8 steps): 18 s on 4 vCPUs (AMD EPYC)"}, {"method": "PBEsol", "program": "our DFT code", "values": {"volume": 16.91, "a": 5.716, "c": 43.023}, "vCPU_hours": 0.15, "longest_run": "Our DFT code, PBEsol relaxation (24 atoms, 32 k-points, 6 steps): 14 s on 4 vCPUs (AMD EPYC)"}, {"method": "PBEsol", "program": "VASP 6.6.1", "values": {"volume": 16.96, "a": 5.725, "c": 43.013}}, {"method": "revPBE", "program": "our DFT code", "values": {"volume": 20.25, "a": 6.011, "c": 46.589}, "vCPU_hours": 0.18, "longest_run": "Our DFT code, revPBE relaxation (24 atoms, 32 k-points, 8 steps): 18 s on 4 vCPUs (AMD EPYC)"}, {"method": "RPBE", "program": "our DFT code", "values": {"volume": 20.58, "a": 6.037, "c": 46.947}, "vCPU_hours": 0.15, "longest_run": "Our DFT code, RPBE relaxation (24 atoms, 32 k-points, 8 steps): 19 s on 4 vCPUs (AMD EPYC)"}], "GGAs with dispersion forces": [{"method": "BEEF-vdW", "program": "VASP 6.6.1", "values": {"volume": 18.89, "a": 5.884, "c": 45.359}}, {"method": "optB86b-vdW", "program": "VASP 6.6.1", "values": {"volume": 17.0, "a": 5.732, "c": 43.014}}, {"method": "optB88-vdW", "program": "VASP 6.6.1", "values": {"volume": 17.13, "a": 5.734, "c": 43.315}}, {"method": "PBE+D3", "program": "our DFT code", "values": {"volume": 17.11, "a": 5.742, "c": 43.148}, "vCPU_hours": 0.22, "longest_run": "Our DFT code, PBE+D3 relaxation (24 atoms, 32 k-points, 7 steps): 16 s on 4 vCPUs (AMD EPYC)"}, {"method": "rev-vdW-DF2", "program": "VASP 6.6.1", "values": {"volume": 17.28, "a": 5.753, "c": 43.415}}, {"method": "revPBE+D3", "program": "our DFT code", "values": {"volume": 17.42, "a": 5.79, "c": 43.217}, "vCPU_hours": 0.11, "longest_run": "Our DFT code, revPBE+D3 relaxation (24 atoms, 32 k-points, 7 steps): 15 s on 4 vCPUs (AMD EPYC)"}, {"method": "rVV10", "program": "VASP 6.6.1", "values": {"volume": 17.11, "a": 5.726, "c": 43.372}}, {"method": "vdW-DF-cx", "program": "VASP 6.6.1", "values": {"volume": 17.3, "a": 5.773, "c": 43.164}}, {"method": "vdW-DF2", "program": "VASP 6.6.1", "values": {"volume": 18.46, "a": 5.815, "c": 45.385}}, {"method": "vdW-DF3-opt2", "program": "VASP 6.6.1", "values": {"volume": 16.97, "a": 5.72, "c": 43.128}}], "meta-GGAs": [{"method": "LAK", "program": "VASP 6.6.1", "values": {"volume": 16.93, "a": 5.7, "c": 43.331}}, {"method": "MS2", "program": "VASP 6.6.1", "values": {"volume": 16.95, "a": 5.712, "c": 43.194}}, {"method": "r²SCAN", "program": "our DFT code", "values": {"volume": 16.93, "a": 5.722, "c": 42.993}, "vCPU_hours": 0.26, "longest_run": "Our DFT code, r²SCAN single point with band energies (24 atoms, 32 k-points, bands at 54 k-points): 19 s on 16 vCPUs (AMD EPYC)"}, {"method": "r²SCAN", "program": "VASP 6.6.1", "values": {"volume": 16.83, "a": 5.71, "c": 42.905}}, {"method": "r²SCAN", "program": "ABINIT 10.8.3", "values": {"volume": 16.96, "a": 5.734, "c": 42.89}}, {"method": "r²SCAN+D3", "program": "our DFT code", "values": {"volume": 16.44, "a": 5.681, "c": 42.352}, "vCPU_hours": 0.21, "longest_run": "Our DFT code, r²SCAN+D3 single point (24 atoms, 32 k-points, spin-polarised): 17 s on 4 vCPUs (AMD EPYC)"}, {"method": "r²SCAN+D4", "program": "our DFT code", "values": {"volume": 16.66, "a": 5.701, "c": 42.626}, "vCPU_hours": 0.22, "longest_run": "Our DFT code, r²SCAN+D4 single point (24 atoms, 32 k-points, spin-polarised): 16 s on 4 vCPUs (AMD EPYC)"}, {"method": "r²SCAN+rVV10", "program": "our DFT code", "values": {"volume": 16.36, "a": 5.672, "c": 42.277}, "vCPU_hours": 0.23, "longest_run": "Our DFT code, r²SCAN+rVV10 single point (24 atoms, 32 k-points, spin-polarised): 17 s on 4 vCPUs (AMD EPYC)"}, {"method": "SCAN", "program": "VASP 6.6.1", "values": {"volume": 16.55, "a": 5.677, "c": 42.677}}], "hybrid functionals": [{"method": "B3LYP", "program": "our DFT code", "values": {"volume": 18.57, "a": 5.807, "c": 45.765}, "vCPU_hours": 0.77, "longest_run": "Our DFT code, B3LYP relaxation (24 atoms, 16 k-points, 7 steps): 76 s on 16 vCPUs (AMD EPYC)"}, {"method": "HSE06", "program": "our DFT code", "values": {"volume": 17.73, "a": 5.781, "c": 44.119}, "vCPU_hours": 0.5, "longest_run": "Our DFT code, HSE06 relaxation (24 atoms, 16 k-points, 6 steps): 38 s on 16 vCPUs (AMD EPYC)"}, {"method": "HSE06", "program": "VASP 6.6.1", "values": {"volume": 17.8, "a": 5.796, "c": 44.056}}, {"method": "HSE06+D3", "program": "our DFT code", "values": {"volume": 16.31, "a": 5.656, "c": 42.4}, "vCPU_hours": 0.7, "longest_run": "Our DFT code, HSE06+D3 relaxation (24 atoms, 16 k-points, 5 steps): 73 s on 16 vCPUs (Intel Xeon)"}, {"method": "HSEsol", "program": "our DFT code", "values": {"volume": 16.69, "a": 5.687, "c": 42.913}, "vCPU_hours": 1.3, "longest_run": "Our DFT code, HSEsol single point with band energies (24 atoms, 16 k-points, bands at 3 k-points): 2.4 min on 16 vCPUs (AMD EPYC)"}, {"method": "PBE0", "program": "our DFT code", "values": {"volume": 17.67, "a": 5.776, "c": 44.043}, "vCPU_hours": 0.75, "longest_run": "Our DFT code, PBE0 relaxation (24 atoms, 16 k-points, 6 steps): 92 s on 16 vCPUs (AMD EPYC)"}, {"method": "r²SCAN0", "program": "our DFT code", "values": {"volume": 16.76, "a": 5.696, "c": 42.955}, "vCPU_hours": 0.58, "longest_run": "Our DFT code, r²SCAN0 relaxation (24 atoms, 16 k-points, 5 steps): 56 s on 16 vCPUs (AMD EPYC)"}, {"method": "r²SCANh", "program": "our DFT code", "values": {"volume": 16.89, "a": 5.714, "c": 43}, "vCPU_hours": 0.69, "longest_run": "Our DFT code, r²SCANh relaxation (24 atoms, 16 k-points, 4 steps): 71 s on 16 vCPUs (Intel Xeon)"}]}, "without_a_value": [{"methods": ["revTPSS in VASP"], "why": "Our set-up doesn't run it."}, {"methods": ["r²SCAN-L in VASP"], "why": "Our set-up doesn't run it."}, {"methods": ["OFR2 in VASP"], "why": "Our set-up doesn't run it."}]}